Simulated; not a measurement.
{"formula": "SnAtCl", "space_group": "Pnma", "property": "Mössbauer parameters", "of": {"nucleus": "119Sn"}, "method": {"name": "r²SCAN+rVV10", "program": "dft", "known_error": "In our tests its isomer shifts missed 27 measured ones by 0.12 mm/s on average, and its splittings were typically a quarter off, and too large for tin(II)."}, "notes": ["The parameters are for atoms at rest. Velocities are for the γ ray of 23.87 keV. The splitting has the sign of eQVzz, for the excited level's tabulated quadrupole moment Q of −132 mb (Stone, IAEA, INDC(NDS)-0833, 2021).", "The isomer shift is against CaSnO₃ or SnO₂, from the density at the nucleus by a straight line that is fitted to the measured shifts of 27 sites. How well it ranks similar crystals hasn't been tested.", "Spin–orbit coupling is left out, which can move the gradients at and beside Sn and At. In our tests it moved some heavy elements' by next to nothing, and Bi's in Bi₂Se₃ by over half.", "The remaining notes are on the crystal's structure and ground state.", "Nearly all the compounds of At from which the hull is built are copies of like elements' compounds, so a missing competing phase is likelier than usual.", "Spin–orbit coupling, left out unless a result names it, is strong in At. In our r²SCAN tests it raised four astatides' formation energies by 0.2 eV per At atom, lowered KAtF₄'s by as much, and narrowed the astatides' gaps by up to 0.9 eV.", "The gap in r²SCAN+rVV10 is typically 20 to 30% too narrow, by our tests.", "With spin–orbit coupling a gap in r²SCAN+rVV10 is usually too narrow, so it needn't be nearer the real one than the gap without."], "structure": {"cell": {"a": 8.631, "b": 4.443, "c": 10.313}, "sites": [["Sn", "4c", 0.1392, 0.25, 0.1469], ["At", "4c", 0.4913, 0.25, 0.8333], ["Cl", "4c", 0.3591, 0.25, 0.4476]], "relaxed_in": "r²SCAN+rVV10", "starting_structure": "a guess, made by putting other elements into another crystal's structure, with its cell estimated from like compounds, by learned potentials and a fit to DFT's volumes"}, "values": {"sites": {"Sn": {"isomer_shift_mm_per_s": 3.83, "quadrupole_splitting_mm_per_s": 0.67, "Vzz_1e21_V_per_m2": -7.44, "asymmetry": 0.72, "Vzz_axis": "at 38° to its shortest bond (to Cl)"}}}, "ground_state": {"method": "r²SCAN+rVV10", "program": "dft", "energy_above_hull_meV_per_atom": 0, "magnetic_order": "none"}, "notes_on_the_results": {"notes": ["By Löwdin's projections, Sn's valence shell holds 1.93 s and 1.59 p electrons, of which the p orbital along the axis of Vzz holds 0.58 electrons, and the two across it 0.50 each on average. These counts move charge from anions to cations, so they compare only between sites with like neighbours, and to about 0.03 electron. In our tests an imbalance of under 0.2 electron followed the gradient poorly. In a few test crystals an s electron was worth about +3.6 mm/s of shift, and a p electron −0.4."]}, "run_times": {"this_property": ["r²SCAN+rVV10 single point with electric field gradients (12 atoms, 108 k-points): 41 s on 4 vCPUs (Intel Xeon).", "r²SCAN+rVV10 single point (12 atoms, 108 k-points): 69 s on 4 vCPUs (Intel Xeon).", "Together these used 7.3 vCPU-minutes."]}}